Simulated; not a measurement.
{"formula": "AgInGeTe4", "space_group": "I-4", "property": "point defect", "of": {"defect": "Pr on Ag's site"}, "method": {"name": "HSE06 supercell at one k-point, with the atoms held where r²SCAN+rVV10 left them after a search in PBEsol, and corrected for its size, with the 4f electrons of Pr held in the core, as many as Pr³⁺ has", "program": "VASP 6.6.1, with our DFT code for the band gap and the permittivities, and pydefect 0.10.1 for the correction", "known_error": "This sort of defect wasn't checked systematically, but donors' levels deeper than 0.1 eV were 0.3 eV from measured ones on average, and anion vacancies' 0.5 eV; any level at which the 4f shell of Pr gains or loses an electron is missing, and so is any charge that needs one."}, "notes": ["Charges from +2 to 0 were calculated, in a supercell of 56 atoms whose images lie 12.3 Å apart. There, at one mean-value k-point, away from Γ, VASP relaxed 13 defect structures with PBEsol, and then, with r²SCAN+rVV10, the best at each charge that the defect held. A relaxation stops, often at its first step in the second functional, once it is predicted to gain under 4 meV more in the first or 8 meV in the second, and that gain is counted. One that runs out of steps may have up to 50 meV left. The size correction (after Kumagai and Oba) uses a static permittivity of 13.3 to 14.3 by axis.", "Only the nearest neighbours are listed, so longer bonds may be left out.", "The remaining notes are on the crystal's structure and ground state.", "r²SCAN+rVV10 puts Cu's and Ag's filled d levels too high, so such a compound's gap is typically 0.6 to 1.1 eV too narrow, and can close.", "With spin–orbit coupling a gap in r²SCAN+rVV10 is usually too narrow, so it needn't be nearer the real one than the gap without."], "caution": "Some of these results are doubtful; see the notes after them.", "values": {"host_band_gap_eV": 1.35, "stable_charges": [2, 1, 0], "further_charges_may_be_stable": true, "transition_levels": [{"charges": "+2/+1", "above_valence_band_eV": 0.84, "below_conduction_band_eV": 0.5}, {"charges": "+1/0", "above_valence_band_eV": null, "below_conduction_band_eV": null}]}, "structure": {"cell": {"a": 6.145, "c": 11.901}, "sites": [["Ag", "2a", 0, 0, 0], ["In", "2c", 0, 0.5, 0.25], ["Ge", "2b", 0, 0, 0.5], ["Te", "8g", 0.2054, 0.2677, 0.6329]], "relaxed_in": "r²SCAN+rVV10", "starting_structure": "a guess, made by putting other elements into another crystal's structure, and relaxing or resizing it with learned potentials"}, "ground_state": {"method": "r²SCAN+rVV10", "program": "our DFT code", "energy_above_hull_meV_per_atom": 0, "magnetic_order": "none"}, "notes_on_the_results": {"notes": ["VASP then ran HSE06 on three of the defect's structures and on the perfect cell, with the atoms held. Those are the states that were stable in r²SCAN or might become so, and the hybrid hasn't tested any other charge. The valence-band top is the perfect cell's highest level, moved by r²SCAN's step from its k-point to the true top, and the gap of 1.3 eV is HSE06's by our DFT code. These values leave out spin–orbit coupling, which narrows the ground state's gap by 0.24 eV.", "A carrier that is widely spread in r²SCAN isn't shown to be localised in the hybrid. In so small a cell its exchange with itself and the size correction then make its level too deep, so that isn't settled.", "As the Fermi level rises through the gap, the defect's charge goes from +2 to +1, then 0. (+2/+1) lies 0.84 eV above the valence-band top and 0.50 eV below the conduction-band bottom. (+1/0) isn't settled, and came out 1.10 eV above the valence-band top and 0.25 eV below the conduction-band bottom. No negative state was found to be stable in the gap.", "Counting from the valence-band top, the study from r²SCAN+rVV10's energies, in the same gap, has (+2/+1) at 0.74 eV; (+1/0) not settled.", "At a charge of +2, it has 6 Te at 2.99 to 3.62 Å and 1 In at 3.57 Å, where Ag had 4 Te at 2.80 Å, and lies 1.4 Å off the site, and 2 Te atoms have moved 0.6 to 0.7 Å off their sites. At a charge of +1, with one unpaired electron and 47% of the atoms' spin on one Te and one Ge, it has 7 Te at 3.08 to 3.71 Å, 1 In at 3.49 Å and 1 Ge at 3.62 Å, where Ag had 4 Te at 2.80 Å, and lies 1.7 Å off the site, and one Te atom has moved 0.8 Å towards the defect's site. At a charge of 0, it has 5 Te at 3.02 to 3.62 Å, where Ag had 4 Te at 2.80 Å, and lies 1.1 Å off the site, and 2 Te atoms have moved 0.6 to 0.8 Å away from the defect's site.", "The 4f electrons of Pr are held in the core, so any band edge, level or trapping that they would bring is left out. No run was made at a negative charge, since the search stops where PBEsol shows no level of the defect's own for more electrons, so such a state isn't ruled out."]}, "run_times": {"this_property": ["Our DFT code, r²SCAN single point, 2 runs (7 atoms): 10 s (4×4×4 k-mesh) and 28 s (200 k-points) on 4 vCPUs (AMD EPYC).", "Our DFT code, r²SCAN single point with band energies, 2 runs (7 atoms, 5×5×5 k-mesh): 14 s (bands at 6 k-points) and 27 s (bands at 87 k-points) on 4 vCPUs (AMD EPYC).", "Our DFT code, HSE06 single point with band energies (7 atoms, 75 k-points, bands at 2 k-points): 72 s on 16 vCPUs (AMD EPYC).", "Our DFT code, HSE06 single point (7 atoms, 75 k-points): 80 s on 16 vCPUs (AMD EPYC).", "Our DFT code, r²SCAN single point with band energies (7 atoms, 75 k-points, bands at 4 k-points): 8 s on 4 vCPUs (AMD EPYC).", "Our DFT code, r²SCAN DFPT Γ-point phonons, permittivity and Born charges with their ground state (7 atoms, 5×5×5 k-mesh, 7×7×7 k-mesh for the density and further k-points of its own for the field's response): 2.8 min on 16 vCPUs (AMD EPYC).", "pydefect, finite-size charge corrections, 11 runs: 2 to 3 s each on 4 vCPUs, summing to 24 s.", "Its runs, timed or not, include those on the perfect crystal, and the semilocal search for the defect's structures."]}}